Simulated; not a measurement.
{"series": "Rh(cod)(Cp)* → Rh(cod)* + (Cp)* (cod is 1,5-cyclooctadiene, C8H12) (Cp is cyclopentadienyl, C5H5) on Rh(211)", "what_changes": "the layer that covers the face", "about": "These values are gathered from the members' own records, and the series may have further members that aren't given here. A pair of members is compared in the methods that have both. The methods disagree on it if two put it in opposite orders, each by more than any stated margin, and it's otherwise too close to tell if one is within that margin. Signs are counted likewise. A percentage is null where the mean size is within the margin. Agreement between methods doesn't show that they're right.", "quantities": [{"quantity": "the top above the free molecule, in eV", "methods_and_checks": ["Plane-wave PAW DFT. rev-vdW-DF2 made the structures and vibrations, from starts that learned potentials proposed, and r²SCAN+rVV10, optB88-vdW and RPBE are single points on those structures. optB88-vdW is close kin to rev-vdW-DF2, so their agreement shows little. RPBE has no dispersion, so it binds large fragments too weakly, to the slab and to each other. A star marks what is adsorbed. Energies are electronic, with no zero-point energy unless they say so. PET-MAD ran with D3 dispersion. A covered cell keeps its whole layer, and no barrier to getting through that is counted. Against 15 barriers of small molecules on Ru, Rh, Ir and NiAl, derived from measurements (three are those of functionals that match molecular beams, one of them RPBE), the mean absolute error was 0.41 eV (46% of the mean size) in rev-vdW-DF2, 0.50 (55%) in r²SCAN+rVV10, 0.35 (39%) in optB88-vdW and 0.16 (18%) in RPBE. On average rev-vdW-DF2 put the 7 from the gas 0.56 eV (77%) too low, the 5 splittings on the surface 0.29 eV (31%) too low and the 3 recombinations 0.28 eV (22%) too high. In rev-vdW-DF2, 29 differences between them of over 0.2 eV (0.87 on average) were 58% off, and 86% had the right sign. So rev-vdW-DF2 missed our pass mark (0.2 eV and 25%, with differences under 50% off and 85% right in sign). RPBE met it. Trends between faces are barely tested. No measured case had a halogen, a precursor or a large ligand, or was on Mo or a silicide. That check is of clean faces. Among spectators only two values were checked, water's binding among O on Ru and CO's barrier to burning among O on Rh (with 0.44 of a layer, against the measured 0.5), and the mean absolute error was 0.18 eV (20% of the mean size) in rev-vdW-DF2, 0.33 (37%) in r²SCAN+rVV10, 0.18 (21%) in optB88-vdW and 0.27 (30%) in RPBE. These are too few for a pass."], "members": [{"member": "none", "rev-vdW-DF2": -2.93, "r²SCAN+rVV10": -3.45, "optB88-vdW": -2.89, "RPBE": 0.27}, {"member": "(Cp)*, 2 in the cell, or 1.1 a nm² (Cp is cyclopentadienyl, C5H5)", "note": "Its own record lists doubts.", "rev-vdW-DF2": -2.38, "r²SCAN+rVV10": -3.0, "optB88-vdW": -2.31, "RPBE": 1.51}, {"member": "CO*, 13 in the cell, or 7.3 a nm²", "note": "Its own record lists doubts.", "rev-vdW-DF2": -1.83, "r²SCAN+rVV10": -2.51, "optB88-vdW": -1.81, "RPBE": 2.55}, {"member": "NH*, 14 in the cell, or 7.9 a nm²", "note": "Its own record lists doubts.", "r²SCAN+rVV10": 0.66, "optB88-vdW": 0.82, "RPBE": 4.05}, {"member": "O*, 14 in the cell, or 7.9 a nm²", "note": "Its own record lists doubts. ", "r²SCAN+rVV10": -1.51, "optB88-vdW": -1.14, "RPBE": 2.16}, {"member": "H*, 20 in the cell, or 11.2 a nm²", "note": "Its own record lists doubts.", "r²SCAN+rVV10": -2.13, "optB88-vdW": -1.41, "RPBE": 1.78}]}]}